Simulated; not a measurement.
{"material": "amorphous SiO₂/largely crystalline HfO₂ with an oxide layer of 50% Be and 50% Mg", "family": "dipole layers between amorphous silica and largely crystalline hafnia", "design": {"dopant": "Mg", "codopant": "Be", "share": 50}, "added_cations_1e14_per_cm2": {"Be": 3.63, "Mg": 3.63}, "method": "Learned potentials made this structure. NEP89 quenched the two films, and PET-MAD relaxed them, and then, with every mass set to 25 u, melted the middle of the stack at 5000 K, held it at 3200 K for 4.5 ps, cooled it to 1400 K in 9 ps and then to 100 K, and relaxed it. r²SCAN at 500 eV (PAW, Γ point, dipole correction) then relaxed it for up to 12 steps, towards 0.12 eV/Å. Atoms tagged 0 stayed where the potentials put them, and those tagged 2 moved as one body. The undoped stacks' and crystalline oxides' values were calculated beforehand in the DFT code, with the same PAW files. A threshold shift is the vacuum step of a blank, which is the same stack with a layer of HfO₂, less this stack's.", "check_against_measurements": "This method missed its check: for six elements, differences between mean shifts were 0.32 V off, where 0.25 was allowed and predicting no change gives 0.44. That supports a large change's direction, and not its size. The other quantities are unchecked. No measured shift was compared for Be.", "limits": "There is no silicon channel, gate metal or fixed charge, and the layer was put at the interface by hand. The potentials have no explicit long-range electrostatics. PET-MAD's energies favour large dipoles more than r²SCAN's do, so it probably exaggerates differences between layers. The slab's free faces can set its gap. The melt's height is fixed by an assumed volume for each oxide, which the added thickness mostly repeats.", "note": "This is one small glass. Its step scatters from glass to glass by 0.6 to 1.2 V, depending on the layer, so only the mean of many is a prediction. A state's shares are as the DFT code divides it among the atoms, and another division would give other shares.", "zero_of_the_shifts": "The blank only adds HfO₂ to HfO₂, which should shift nothing, yet its vacuum step lies 0.26 ± 0.05 V from that of the stack with no layer, for an unknown cause. So the zero of these shifts is unsure by about that much, and those from the blank were mostly more negative than the measured ones. This layer's mean shift is negative from the blank and positive from the stack with no layer, so the calculation doesn't show which way it moves a threshold.", "threshold_shift_of_all_cells_V": {"mean": -0.134, "standard_error": 0.073, "cells": 125, "mean_from_the_stack_with_no_layer": 0.137}, "r2SCAN": {"vacuum_step_hafnia_less_silica_eV": -0.59, "slab_gap_eV": 4.042, "highest_filled_state_shares": {"Si": 0.0, "O": 0.94, "Hf": 0.05, "Be": 0.0, "Mg": 0.0}, "lowest_empty_state_shares": {"Si": 0.0, "O": 0.4, "Hf": 0.6, "Be": 0.0, "Mg": 0.0}, "threshold_shift_V": -1.431, "largest_force_left_eV_per_angstrom": 0.09, "dopants": {"Be": {"effective_coordination_number": 3.14, "oxygen_bond_angstrom": 1.546, "share_of_its_oxygens_on_Si": 0.69, "share_of_its_oxygens_on_Hf": 0.38}, "Mg": {"effective_coordination_number": 3.94, "oxygen_bond_angstrom": 1.972, "share_of_its_oxygens_on_Si": 0.47, "share_of_its_oxygens_on_Hf": 0.71}}, "Si_O_Si_bridges": 40, "oxygens_on_one_Si": 16, "O_O_bonds": 0}, "structure_from_the_learned_potentials": {"cell_angstrom": [10.5, 10.5, 28.0], "elements": "Si O O Si O O Si O O O O O O O O O O O Si Si O Si O O O O Si Si O O Si O O Si Si O Si O Si Si O O O O Si Si O O O O O O O Si Si O O O Si Si Si O O Si O O O Si O O O Si O Hf Hf O Hf O O O Hf O O Hf O O O O O O Hf Hf Hf O O O O Hf O Hf Hf O O Hf Hf O O Hf O Hf Hf O Hf O Hf O Hf O O O O O Hf O O Hf O O O Hf O O O O O O O O O O O Hf O Hf Be O Mg O Mg O Be O O Be O Mg Mg Be O O", "tags": "1101100101110010011011110110010001000101000001111001001000110110100010101112221221122122211212112222111212211222211211112211221211212112212211121111111111111111", "positions_angstrom": [[5.374, 10.437, 11.169], [3.437, 6.715, 9.965], [6.627, 9.704, 5.619], [9.812, 2.073, 12.577], [7.529, 6.635, 12.334], [6.718, 4.893, 7.812], [4.509, 2.993, 8.526], [5.893, 2.897, 9.351], [7.6, 8.615, 7.91], [10.356, 5.367, 16.858], [4.49, 7.198, 12.101], [6.672, 10.181, 10.194], [5.556, 5.339, 5.475], [1.045, 4.351, 6.136], [4.236, 9.717, 10.093], [8.348, 3.036, 8.476], [1.243, 9.675, 5.75], [7.441, 4.857, 10.294], [0.65, 5.978, 11.224], [0.204, 8.68, 6.526], [1.057, 9.305, 13.938], [3.135, 1.606, 12.031], [4.745, 1.364, 11.521], [0.049, 6.956, 10.046], [4.457, 6.346, 7.595], [6.182, 4.285, 14.081], [0.932, 8.41, 15.359], [7.862, 9.688, 6.695], [9.864, 2.401, 6.439], [1.134, 4.62, 10.537], [4.021, 10.445, 8.635], [7.293, 3.114, 6.027], [2.915, 6.08, 5.502], [0.99, 3.054, 10.166], [3.371, 5.82, 8.658], [4.822, 3.277, 6.946], [7.117, 3.914, 9.056], [0.806, 9.255, 10.972], [1.555, 5.878, 6.392], [4.823, 8.237, 13.296], [3.652, 4.265, 9.075], [3.831, 10.454, 5.515], [1.917, 5.953, 7.973], [3.85, 1.557, 8.725], [6.113, 4.17, 6.474], [0.206, 9.493, 12.498], [6.767, 7.531, 10.05], [10.015, 5.697, 12.394], [5.531, 9.465, 12.457], [1.891, 1.73, 6.368], [5.171, 9.845, 7.654], [2.258, 2.205, 10.76], [8.015, 0.734, 7.184], [0.844, 2.901, 6.872], [8.991, 6.857, 12.981], [9.223, 9.119, 6.017], [2.683, 10.059, 7.8], [0.941, 3.118, 8.486], [10.488, 8.556, 9.724], [7.494, 8.885, 9.525], [2.395, 0.167, 6.313], [1.837, 6.608, 12.074], [9.558, 8.343, 12.72], [8.362, 2.306, 7.005], [10.118, 0.47, 12.634], [4.749, 7.971, 5.596], [0.517, 7.113, 6.134], [4.431, 6.442, 5.981], [8.989, 9.088, 10.027], [0.293, 8.938, 8.133], [10.188, 2.534, 11.028], [5.069, 9.499, 6.054], [10.338, 8.91, 16.445], [6.323, 2.324, 18.201], [1.917, 2.303, 14.895], [3.732, 9.209, 20.705], [4.849, 7.461, 20.994], [6.214, 0.458, 22.466], [3.537, 8.664, 14.168], [3.73, 5.715, 20.706], [4.847, 0.46, 20.991], [8.282, 1.817, 17.92], [3.103, 2.355, 16.817], [7.513, 9.204, 22.095], [3.732, 2.212, 20.704], [2.242, 7.613, 18.86], [8.982, 5.707, 20.706], [6.258, 2.204, 20.508], [8.657, 0.454, 22.517], [5.592, 7.501, 14.514], [7.224, 2.879, 14.635], [2.264, 9.208, 22.099], [0.088, 5.084, 14.913], [3.408, 3.962, 22.518], [2.22, 8.662, 16.349], [2.311, 4.138, 18.476], [8.657, 3.952, 22.516], [4.847, 3.963, 20.992], [8.662, 7.456, 22.523], [7.509, 2.203, 22.092], [3.549, 4.355, 16.919], [5.101, 5.762, 16.586], [2.684, 6.168, 16.907], [2.261, 2.21, 22.094], [1.228, 5.951, 18.42], [0.965, 3.96, 22.468], [8.984, 9.204, 20.705], [1.198, 9.161, 18.345], [6.105, 2.214, 16.232], [10.101, 7.456, 20.997], [10.097, 3.955, 20.993], [1.012, 9.199, 20.515], [7.512, 5.705, 22.095], [2.368, 0.314, 18.313], [6.179, 9.088, 18.364], [3.413, 7.462, 22.525], [1.5, 2.173, 18.37], [8.818, 3.806, 15.392], [4.99, 3.925, 18.627], [5.369, 0.548, 18.686], [6.26, 9.202, 20.511], [6.22, 7.456, 22.468], [3.997, 7.589, 16.06], [8.267, 2.239, 13.024], [6.215, 3.959, 22.466], [2.261, 5.711, 22.098], [0.267, 2.852, 13.698], [1.008, 2.204, 20.51], [8.011, 9.729, 17.958], [9.268, 3.544, 17.386], [6.259, 5.706, 20.51], [0.412, 2.339, 16.717], [1.01, 5.704, 20.512], [10.393, 3.852, 18.963], [2.714, 0.5, 15.121], [3.408, 0.462, 22.516], [8.981, 2.203, 20.702], [4.847, 9.178, 16.831], [0.97, 7.455, 22.473], [0.966, 0.46, 22.467], [10.316, 0.386, 18.839], [6.193, 5.782, 18.32], [5.076, 7.424, 18.943], [10.098, 0.454, 20.993], [2.632, 10.02, 13.917], [10.22, 7.48, 18.824], [3.724, 0.395, 16.843], [7.227, 7.303, 17.63], [6.794, 6.041, 14.196], [3.085, 2.615, 13.276], [3.177, 6.669, 11.52], [2.646, 0.143, 12.478], [7.502, 4.239, 18.086], [8.909, 0.434, 18.18], [0.858, 6.902, 14.825], [4.921, 7.822, 10.286], [8.944, 8.036, 17.446], [7.284, 6.226, 10.854], [2.009, 4.284, 15.331], [8.776, 6.372, 14.511]]}, "structure_after_r2SCAN": {"cell_angstrom": [10.5, 10.5, 28.0], "elements": "Si O O Si O O Si O O O O O O O O O O O Si Si O Si O O O O Si Si O O Si O O Si Si O Si O Si Si O O O O Si Si O O O O O O O Si Si O O O Si Si Si O O Si O O O Si O O O Si O Hf Hf O Hf O O O Hf O O Hf O O O O O O Hf Hf Hf O O O O Hf O Hf Hf O O Hf Hf O O Hf O Hf Hf O Hf O Hf O Hf O O O O O Hf O O Hf O O O Hf O O O O O O O O O O O Hf O Hf Be O Mg O Mg O Be O O Be O Mg Mg Be O O", "tags": "1101100101110010011011110110010001000101000001111001001000110110100010101112221221122122211212112222111212211222211211112211221211212112212211121111111111111111", "positions_angstrom": [[5.453, 10.518, 11.086], [3.453, 6.75, 9.93], [6.627, 9.704, 5.619], [9.84, 2.143, 12.422], [7.602, 6.724, 12.312], [6.718, 4.893, 7.812], [4.509, 2.993, 8.526], [5.898, 2.897, 9.326], [7.6, 8.615, 7.91], [10.456, 5.486, 16.553], [4.593, 7.355, 11.97], [6.72, 10.231, 10.088], [5.556, 5.339, 5.475], [1.045, 4.351, 6.136], [4.289, 9.735, 10.078], [8.348, 3.036, 8.476], [1.243, 9.675, 5.75], [7.433, 4.868, 10.29], [0.692, 6.041, 11.239], [0.204, 8.68, 6.526], [1.236, 9.395, 13.698], [3.269, 1.72, 11.889], [4.866, 1.478, 11.362], [0.057, 7.003, 10.073], [4.457, 6.346, 7.595], [6.278, 4.489, 13.722], [1.106, 8.539, 15.115], [7.862, 9.688, 6.695], [9.864, 2.401, 6.439], [1.097, 4.666, 10.548], [4.021, 10.445, 8.635], [7.293, 3.114, 6.027], [2.915, 6.08, 5.502], [1.014, 3.108, 10.129], [3.371, 5.82, 8.658], [4.822, 3.277, 6.946], [7.117, 3.914, 9.056], [0.892, 9.335, 10.865], [1.555, 5.878, 6.392], [4.978, 8.37, 13.164], [3.652, 4.265, 9.075], [3.831, 10.454, 5.515], [1.917, 5.953, 7.973], [3.85, 1.557, 8.725], [6.113, 4.17, 6.474], [0.279, 9.595, 12.371], [6.842, 7.55, 10.041], [10.07, 5.842, 12.462], [5.692, 9.637, 12.413], [1.891, 1.73, 6.368], [5.171, 9.845, 7.654], [2.313, 2.306, 10.681], [8.015, 0.734, 7.184], [0.844, 2.901, 6.872], [9.003, 7.044, 12.994], [9.223, 9.119, 6.017], [2.683, 10.059, 7.8], [0.941, 3.118, 8.486], [10.513, 8.588, 9.709], [7.544, 8.909, 9.517], [2.395, 0.167, 6.313], [1.92, 6.646, 12.038], [9.614, 8.486, 12.624], [8.362, 2.306, 7.005], [10.212, 0.565, 12.538], [4.749, 7.971, 5.596], [0.517, 7.113, 6.134], [4.431, 6.442, 5.981], [9.032, 9.15, 10.007], [0.293, 8.938, 8.133], [10.186, 2.537, 10.866], [5.069, 9.499, 6.054], [10.497, 9.128, 16.128], [6.428, 2.509, 17.873], [1.97, 2.407, 14.671], [3.807, 9.388, 20.313], [4.924, 7.639, 20.602], [6.289, 0.636, 22.075], [3.667, 8.78, 14.001], [3.805, 5.893, 20.314], [4.922, 0.638, 20.6], [8.341, 1.944, 17.443], [3.163, 2.509, 16.503], [7.588, 9.382, 21.703], [3.807, 2.39, 20.312], [2.332, 7.774, 18.524], [9.057, 5.885, 20.314], [6.333, 2.382, 20.116], [8.732, 0.632, 22.125], [5.756, 7.686, 14.386], [7.227, 3.055, 14.329], [2.339, 9.386, 21.707], [0.247, 5.217, 14.616], [3.483, 4.14, 22.126], [2.373, 8.786, 16.115], [2.407, 4.286, 18.126], [8.732, 4.131, 22.124], [4.921, 4.141, 20.6], [8.736, 7.634, 22.131], [7.584, 2.382, 21.701], [3.69, 4.475, 16.586], [5.315, 5.833, 16.184], [2.876, 6.294, 16.603], [2.336, 2.388, 21.702], [1.348, 6.114, 18.063], [1.04, 4.139, 22.076], [9.058, 9.382, 20.313], [1.29, 9.338, 17.999], [6.042, 2.505, 15.93], [10.176, 7.634, 20.605], [10.172, 4.134, 20.601], [1.087, 9.377, 20.123], [7.587, 5.883, 21.703], [2.464, 0.496, 18.014], [6.337, 9.273, 17.988], [3.488, 7.641, 22.133], [1.566, 2.342, 18.03], [8.82, 4.034, 15.047], [5.08, 4.114, 18.296], [5.479, 0.727, 18.33], [6.335, 9.38, 20.119], [6.295, 7.634, 22.076], [4.181, 7.76, 15.9], [8.286, 2.267, 12.809], [6.29, 4.137, 22.074], [2.336, 5.889, 21.706], [0.322, 2.975, 13.459], [1.083, 2.382, 20.118], [8.153, 9.854, 17.501], [9.345, 3.698, 17.014], [6.334, 5.884, 20.118], [0.477, 2.49, 16.343], [1.084, 5.882, 20.12], [10.475, 3.959, 18.586], [2.786, 0.621, 14.895], [3.482, 0.64, 22.125], [9.056, 2.381, 20.31], [5.021, 9.439, 16.485], [1.045, 7.633, 22.081], [1.041, 0.638, 22.076], [10.39, 0.586, 18.443], [6.318, 5.936, 17.976], [5.146, 7.598, 18.481], [10.172, 0.633, 20.601], [2.774, 10.127, 13.711], [10.307, 7.636, 18.421], [3.867, 0.594, 16.582], [7.333, 7.436, 17.243], [6.878, 6.145, 14.422], [3.228, 2.738, 13.116], [3.26, 6.785, 11.486], [2.823, 0.239, 12.285], [7.615, 4.381, 17.807], [9.02, 0.582, 17.713], [0.995, 7.033, 14.621], [4.982, 7.832, 10.108], [9.068, 8.109, 16.932], [7.321, 6.24, 10.882], [2.098, 4.424, 15.024], [8.831, 6.719, 14.558]]}, "run_times": ["melt and quench of 2 cells with the learned potential PET-MAD, 64 runs (160 atoms): 2,148 to 7,943 s each on 4 vCPUs (AMD EPYC, Intel Xeon).", "r²SCAN relaxation, 126 runs (160 atoms): 101 to 791 s each on 16 vCPUs (AMD EPYC, Intel Xeon).", "HSE06 single point, 4 runs (160 atoms): 426 to 880 s each on 16 vCPUs (AMD EPYC, Intel Xeon)."]}